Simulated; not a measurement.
{"formula": "Cs2SnI6", "space_group": "Fm-3m", "property": "the electronic and static permittivities, Born charges and optical vibrations at Γ", "method": {"name": "a repeat of the dielectric response, starting from the crystal as relaxed in r²SCAN+rVV10", "program": "VASP 6.6.1; our DFT code", "as_run": ["The electronic permittivity wasn't repeated. In r²SCAN+rVV10 the least direct gap is only 0.26 eV, which is under the limit that we set for relying on the response to a field. The ions' part of the permittivity wasn't repeated."], "the_first_calculation_in_general": "Perturbation theory gives the electronic permittivity and, except in most magnets, the Born charges. Where it can't take the ground state's functional, another stands in. Harmonic vibrations give the ions' part. Against measurements, r²SCAN's electronic permittivity was typically 5% off (HSE06's 2%), at worst 31% high or 66% low, and the top frequency 3%. Across 120 crystals, r²SCAN's static permittivity was typically 4% off below 20, and 21% above. Our DFT code gives the electrons' response and force constants. A repeat uses VASP. Our own scripts take slopes where runs give only forces or Berry phases, impose symmetry and sum rules, find the modes, and apply Gonze and Lee's formulas."}, "notes": ["VASP calculated the vibrations at Γ from displacements in r²SCAN+rVV10, for the crystal as our DFT code relaxed it."], "caution": "Some of these results are doubtful; see the notes after them.", "values": {"lowest_optical_vibration_at_Γ_in_cm⁻¹": 14, "highest_vibration_at_Γ_without_the_longitudinal_shift_in_cm⁻¹": 163}, "structure": {"cell": {"a": 11.613}, "sites": [["Cs", "8c", 0.25, 0.25, 0.25], ["Sn", "4a", 0, 0, 0], ["I", "24e", 0.2474, 0, 0]], "relaxed_in": "r²SCAN+rVV10", "starting_structure": "a measured one from the Crystallography Open Database"}, "notes_on_the_results": {"notes": ["The electronic permittivity wasn't repeated. In r²SCAN+rVV10 the least direct gap is only 0.26 eV, which is under the limit that we set for relying on the response to a field. The ions' part of the permittivity wasn't repeated.", "The Born charges weren't repeated either, so only the lowest and highest transverse frequencies count as repeated.", "Optical vibrations at Γ in cm⁻¹, each with the element that has the largest share of its kinetic energy: 14 (×3, 100% I), 40 (×3, 93% Cs), 45 (×3, 75% Cs), 53 (×3, 100% I), 77 (×3, 93% I), 84 (×3, 84% I), 94 (×2, 100% I), 129 (100% I), 163 (×3, 69% Sn). In a polar crystal these are the transverse frequencies.", "The lowest frequency is too near zero to tell whether the crystal would distort, since for such a vibration a real one under 20 cm⁻¹ can't be told from an imaginary one."], "on_the_method": {"caveats": ["The lowest frequency is too near zero to tell whether the crystal would distort, since for such a vibration a real one under 20 cm⁻¹ can't be told from an imaginary one."]}}, "run_times": {"this_calculation": ["Our DFT code, r²SCAN+rVV10 finite-difference Γ-point phonons with their ground state (9 atoms, 432 k-points): 82 s on 16 vCPUs (AMD EPYC)."]}}